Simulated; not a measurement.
{"formula": "ZnNiPt2O6", "space_group": "Cmmm", "property": "lattice thermal conductivity", "of": {"temperature_K": 300}, "method": {"name": "the phonons' Boltzmann equation with three-phonon, four-phonon and isotope scattering, and wave-like tunnelling between branches, on forces from r²SCAN+U", "program": "The DFT code, phono3py 4.13 and FourPhonon 1.3, with our own scripts for the force constants", "known_error": "In our test of r²SCAN near 300 K on 44 crystals that are bonded in three dimensions, it lay typically 13% above single crystals' measured values and 50% above polycrystals', and one in ten was off by a factor of 2."}, "notes": ["The conductivity is a mean over directions, for the perfect lattice as it is at 0 K, whether or not that survives to this temperature.", "The force constants were fitted to the forces in 128 randomly displaced supercells, with Born charges found by perturbation theory with r²SCAN+U.", "The strongest bonds set the cubic forces' share, which says little of a loosely held atom.", "The carriers' medians are weighted by the heat that each mode carries, and that of the free path needn't be the product of the other two. These medians follow whichever modes still carry the heat, so more scattering can raise them.", "Branches are counted from the lowest at each wavevector.", "The phonons' mesh has 910 wavevectors, and a listed mode's share of the heat is that of all its equivalent wavevectors together. The modes nearest Γ also stand for the longer waves that the mesh misses, so their shares, and those of the lowest frequencies, depend on the mesh.", "Tunnelling between branches is in the conductivity, and is left out of the shares of the heat and of the medians.", "The grains' walls are taken to scatter every phonon. The values by axis within one grain include tunnelling.", "The crystal is taken as perfectly ordered, and any mixing of its elements on one kind of site, as in a solid solution, would usually lower the conductivity, and greatly if their masses differ widely.", "An element's sites are numbered in the order in which the structure lists them.", "Wavevectors q are in the reciprocal axes of the conventional cell. After ≡ comes the shortest equivalent one.", "The values leave out spin–orbit coupling.", "The remaining notes are on the crystal's structure and ground state.", "In a compound of low-spin Fe, Co or Ni without moments, the gap in r²SCAN+U can be too wide as well as too narrow."], "values": {"conductivity_W_per_m_K": 26, "conductivity_by_axis_W_per_m_K": {"a": 24, "b": 19, "c": 36}, "isotopically_pure_conductivity_W_per_m_K": 27, "conductivity_in_100_nm_grains_W_per_m_K": 12, "conductivity_by_axis_within_one_100_nm_grain_W_per_m_K": {"a": 9.7, "b": 8.1, "c": 18}, "frequency_below_which_heat_is_carried_in_100_nm_grains_cm-1": {"50%": 125, "90%": 316}, "percent_of_heat_by_the_lowest_three_branches_in_100_nm_grains": 47, "lattice_thermal_diffusivity_mm2_per_s": 9.3, "isochoric_heat_capacity_MJ_per_m3_K": 2.81, "heat_carriers": {"median_free_path_nm": 120, "median_speed_km_per_s": 3.3, "median_lifetime_ps": 31, "percent_of_heat_capacity_that_carries_half_the_heat": 0.7}, "frequency_below_which_heat_is_carried_cm-1": {"50%": 61, "90%": 196}, "percent_of_heat_by_frequency_cm-1": {"0 to 50": 35, "50 to 100": 29, "100 to 150": 18, "150 to 200": 9, "200 to 250": 3, "250 to 300": 1, "over 300": 5}, "percent_of_heat_by_branch": {"1": 18, "2": 29, "3": 24, "4": 8, "5": 5, "6": 3, "7 to 30": 13}, "modes_that_carry_the_most_heat": [{"branch": 3, "at": "q = (0, 0, 1/13)", "equivalent_wavevectors": 2, "frequency_cm-1": 51, "speed_km_per_s": 6.2, "lifetime_ps": 170, "percent_of_heat": 4.7}, {"branch": 1, "at": "q = (1/7, 0, 0)", "equivalent_wavevectors": 2, "frequency_cm-1": 18, "speed_km_per_s": 2.7, "lifetime_ps": 1100, "percent_of_heat": 4.6}, {"branch": 2, "at": "q = (0, 0, 1/13)", "equivalent_wavevectors": 2, "frequency_cm-1": 22, "speed_km_per_s": 2.7, "lifetime_ps": 860, "percent_of_heat": 4.3}, {"branch": 3, "at": "q = (0, 1/5, 0)", "equivalent_wavevectors": 2, "frequency_cm-1": 45, "speed_km_per_s": 6.4, "lifetime_ps": 160, "percent_of_heat": 3.6}, {"branch": 2, "at": "q = (0, 1/5, 1/13)", "equivalent_wavevectors": 4, "frequency_cm-1": 36, "speed_km_per_s": 3.6, "lifetime_ps": 230, "percent_of_heat": 3.3}, {"branch": 3, "at": "q = (1/7, 0, 1/13)", "equivalent_wavevectors": 4, "frequency_cm-1": 61, "speed_km_per_s": 5.7, "lifetime_ps": 89, "percent_of_heat": 3.1}, {"branch": 2, "at": "q = (1/7, 1/5, 0)", "equivalent_wavevectors": 4, "frequency_cm-1": 34, "speed_km_per_s": 3.4, "lifetime_ps": 190, "percent_of_heat": 2.2}, {"branch": 2, "at": "q = (1/7, 1/5, 1/13)", "equivalent_wavevectors": 8, "frequency_cm-1": 43, "speed_km_per_s": 3.5, "lifetime_ps": 86, "percent_of_heat": 2.0}], "heat_capacity_weighted_anharmonic_linewidth_percent_of_frequency": 1.1, "cubic_forces_at_classical_thermal_displacements_percent_of_harmonic": 12, "four_phonon_percent_of_heat_carrying_phonons_scattering": 13, "tunnelling_percent_of_conductivity": 1}, "structure": {"cell": {"a": 6.932, "b": 9.758, "c": 3.136}, "sites": [["Zn", "2a", 0, 0, 0], ["Ni", "2b", 0.5, 0, 0], ["Pt", "4f", 0.25, 0.25, 0.5], ["O", "4j", 0, 0.1448, 0.5], ["O", "8p", 0.1971, 0.3739, 0]], "relaxed_in": "r²SCAN+U (U = 2.4 eV on Ni)", "starting_structure": "a calculated one, made by putting other elements into a structure from the Materials Project or the Crystallography Open Database and relaxing it with the learned potential PET-OMat"}, "ground_state": {"method": "r²SCAN+U", "program": "dft", "energy_above_hull_meV_per_atom": 51, "magnetic_order": "none"}, "notes_on_the_results": {"notes": ["The conductivity would be 20% higher without four-phonon scattering, and unchanged in the relaxation-time approximation.", "Our own correction for the longest sound waves, which phono3py's mesh samples poorly, gives 16% of the conductivity.", "By the fitted force constants, the lowest optical mode at Γ is 84 cm⁻¹, moving the atoms mostly along a, with 83% of its kinetic energy on Zn and 15% on Pt; and the lowest mode of the waves that double the cell, at the zone-boundary point q = (1, 0, 0) ≡ (0, 1, 0), is 41 cm⁻¹, moving the atoms mostly along c, with 83% of its kinetic energy on Pt and 17% on O (13% on O2). A mode can be low because its atoms are heavy, so these shares needn't show which atom is held most loosely.", "A separate calculation of its harmonic spectrum, by frozen waves, found no imaginary mode at its own wavevectors."]}, "run_times": {"this_property": ["Drawing of randomly displaced supercells: 2 s on 4 vCPUs (AMD EPYC).", "r²SCAN+U single point, 98 runs: from 9 s (50 atoms, 12 k-points) to 27 s (50 atoms, 36 k-points) on 16 vCPUs (AMD EPYC), summing to 20 min.", "r²SCAN+U single point, 34 runs: from 15 s (30 atoms, 18 k-points) to 29 s (30 atoms, 3×3×3 k-mesh) on 4 vCPUs (AMD EPYC), summing to 11 min.", "r²SCAN+U DFPT permittivity and Born charges with their ground state (10 atoms, 144 k-points, further k-points of its own for the field's response): 25 s on 16 vCPUs (AMD EPYC).", "phono3py and FourPhonon, phonon Boltzmann transport with three-phonon scattering and randomly sampled four-phonon processes, after a fit of force constants to given forces (10 atoms, 910 three-phonon q-points): 3.0 min on 16 vCPUs (AMD EPYC).", "Together these used 7.0 vCPU-hours."]}}